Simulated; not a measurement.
{"material": "amorphous Zr₈₁Y₁₉ oxide", "nominal_atomic_percent": {"O": 65.58, "Y": 6.54, "Zr": 27.88}, "how_its_cells_were_made": "The learned potential PET-MAD-S 1.6 cooled 6 melts of about 99 atoms (starting temperature 3500 to 4100 K) at 78 to 250 K/ps, with its pressure corrected to DFT's, to 45% of their starting temperature, and then to 300 K in a few ps. VASP, in r²SCAN+rVV10 without spin, then relaxed each glass's atoms and volume at 0 K. Springs kept the hot anions from pairing. So fast a quench leaves more disorder than a real glass has, and the composition may really crystallise or unmix.", "cell": "Number 4 of 6. One cell's values scatter about the glass's.", "atoms_in_the_cell": {"O": 65, "Y": 6, "Zr": 28}, "structure": {"method": "A learned potential's quench, last relaxed in r²SCAN+rVV10 by our DFT code.", "cubic_cell_side_angstrom": 10.833, "positions_angstrom": {"O": [[4.43, 9.77, 9.82], [3.79, 3.86, 4.68], [4.07, 8.69, 7.29], [9.38, 1.03, 9.55], [8.87, 5.05, 9.44], [10.6, 9.9, 0.0], [9.12, 9.45, 8.29], [4.37, 1.5, 9.41], [7.19, 5.27, 5.25], [1.71, 3.54, 0.11], [8.85, 9.41, 2.1], [6.76, 7.8, 6.37], [3.07, 2.7, 2.39], [3.48, 6.83, 9.48], [1.44, 8.14, 6.04], [1.58, 2.33, 4.8], [0.89, 4.02, 6.44], [9.5, 3.34, 0.35], [7.36, 9.7, 10.72], [0.96, 8.64, 3.58], [1.39, 0.9, 8.95], [5.59, 3.11, 6.2], [7.95, 0.74, 5.63], [9.02, 7.45, 0.27], [4.93, 0.75, 1.03], [8.97, 6.87, 7.41], [0.61, 6.22, 0.55], [7.3, 3.37, 3.2], [4.67, 0.32, 6.23], [5.41, 8.55, 1.59], [9.17, 5.0, 2.38], [6.84, 1.63, 8.46], [6.6, 10.01, 7.98], [10.42, 0.41, 6.99], [5.14, 5.7, 3.54], [8.08, 1.05, 2.57], [3.14, 2.35, 7.2], [5.21, 1.37, 3.68], [3.32, 6.34, 5.93], [6.44, 3.87, 9.61], [9.4, 9.04, 5.23], [1.97, 5.66, 3.51], [1.25, 5.94, 8.52], [9.63, 3.15, 4.51], [5.14, 3.63, 1.29], [6.05, 7.24, 10.16], [7.3, 1.57, 0.22], [3.7, 5.87, 0.96], [1.98, 1.08, 0.76], [10.39, 1.3, 1.45], [3.82, 4.03, 9.8], [4.06, 8.64, 4.46], [0.51, 3.33, 2.65], [6.96, 5.82, 1.13], [1.7, 8.98, 8.59], [2.72, 0.28, 3.72], [1.96, 0.22, 6.27], [10.11, 5.8, 5.24], [10.57, 0.32, 3.88], [2.56, 8.69, 1.27], [8.7, 3.1, 7.43], [7.82, 7.3, 3.32], [0.13, 3.13, 8.73], [5.01, 5.11, 7.72], [6.47, 9.78, 4.09]], "Y": [[0.4, 8.36, 1.45], [7.47, 8.0, 8.56], [4.48, 10.13, 2.86], [10.21, 5.06, 7.62], [7.69, 2.97, 5.51], [3.29, 10.69, 8.04]], "Zr": [[5.0, 3.1, 8.16], [2.14, 5.4, 10.24], [5.04, 5.13, 5.73], [2.43, 7.48, 4.41], [8.38, 10.33, 3.99], [7.36, 8.02, 1.3], [0.43, 2.06, 10.44], [3.52, 2.34, 0.36], [8.32, 0.38, 7.56], [5.45, 9.3, 5.95], [8.57, 7.11, 5.5], [3.6, 4.62, 2.75], [8.28, 3.02, 9.43], [3.64, 1.75, 5.11], [9.36, 2.9, 2.5], [5.41, 5.32, 10.54], [0.52, 4.3, 4.52], [7.15, 5.43, 3.12], [0.09, 10.08, 8.86], [6.0, 0.25, 9.9], [9.52, 5.52, 0.44], [4.06, 8.19, 0.11], [0.56, 9.97, 5.25], [2.6, 7.32, 7.62], [1.33, 1.42, 2.8], [6.19, 2.01, 2.1], [8.85, 0.11, 0.7], [1.07, 2.09, 7.07]]}}, "density": {"method": "The volume that VASP's r²SCAN+rVV10 gave after the learned potential's quench.", "known_error": "It was 4% from the measured density (root mean square) in 45 oxide glasses and dense films.", "g_per_cm3": 5.39}, "thermal_conductivity": {"method": "Calculated by the harmonic theory of Allen and Feldman, in r²SCAN+rVV10 without spin, by our plane-wave PAW DFT code. That relaxed the cell's atoms again at its volume, to 0.003 eV/Å, and found its force constants by perturbation theory, at 500 eV and Γ. They were interpolated to 4×4×4 wavevectors, with the long-ranged forces of the Born charges. A mode's diffusivity sums its couplings to the others by the heat flux, and we gave that sum's delta function a Gaussian's standard deviation of 1.1 meV, which is four spacings of the lower half of the modes. The modes have Bose–Einstein statistics, and the structure is frozen at every temperature. Anharmonicity, the long free paths of sound waves, any electrons' heat and a film's interfaces are left out.", "known_error": "It usually reads low, and it failed its check on films. For about 55 bulk oxide glasses at room temperature, it gave a median 0.8 of the measured value, and 0.65 to 1.1 for eight in ten. About a quarter of those were measured as diffusivities, which we multiplied by our own heat capacities. For 19 oxide and nitride films the median was 0.8 too, but that range was 0.5 to 1.6, and it predicted the changes between one laboratory's films no better than assuming none. In–Zn and In–Ga–Zn oxides read 0.45 to 0.75, and no oxide of Hf or Zr could be checked. Other temperatures are nearly unchecked, and the cold values can be much lower still, as Si₃N₄'s was at 100 K.", "at_300_k_w_per_m_k": 0.995, "along_x_y_and_z_at_300_k_w_per_m_k": [1.01, 0.965, 1.01], "by_temperature_w_per_m_k": {"100 K": 0.485, "150 K": 0.688, "200 K": 0.83, "250 K": 0.927, "300 K": 0.995, "400 K": 1.08, "500 K": 1.12, "600 K": 1.15}}, "dielectric_response": {"method": "Perturbation theory in r²SCAN+rVV10 by our DFT code, on a shifted 2×2×2 mesh, with the ions' part from the harmonic modes at Γ. One soft mode can dominate that part in a cell.", "known_error": "These weren't themselves checked against measurements. In 356 oxide cells both constants were a median 2% above those of a method in VASP, whose static constant erred by about 25% against measured oxides. That one was 1.6 to 1.8 times too high for five of nine films with much La or Zr, and only 0.4 to 0.6 of the four highest measured constants, those of Nb₂O₅, SrTa₂O₆, LaLuO₃ and a bismuth borate.", "electronic_dielectric_constant": 4.52, "static_dielectric_constant": 24.2, "mean_born_charges_e": {"O": -2.56, "Y": 4.01, "Zr": 5.07}}, "notes_on_the_results": {"remarks": ["2 of the 6 melts showed Bragg peaks at first, and ended amorphous only when cooled again, faster."]}, "run_times": ["r²SCAN+rVV10 relaxation, perturbation theory with a field and Allen–Feldman sums in our DFT code (99 atoms): 462 s on 16 vCPUs (AMD EPYC)."]}